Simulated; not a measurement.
{"film": "amorphous InGaZnO₄ (cooled at 270 K/ps)", "defect": "an added O₂ molecule", "series": "O₂ molecules in amorphous InGaZnO₄ (cooled at 270 K/ps), from site to site", "method": "Plane-wave PAW DFT in our DFT code, at the one k-point (¼, ¼, ¼) and at the film's own fixed lattice. r²SCAN found the structures, with the middle of a smooth cutoff at 330 eV in the searches and then at 540 eV. HSE06, DD-PBE0 and HISS are single points at those structures, at 510 eV. DD-PBE0 has 1/ε∞ = 0.279 of exact exchange, by the film's calculated ε∞, and HISS is a double range-separated hybrid. An even number of electrons was relaxed without spin, and then tested for a lower magnetic state in r²SCAN, but not in the hybrids. \"HSE06, relaxed\" is no single point, but has each structure converged again in HSE06. At each charge DFT relaxed starting structures about the site. Where a first round of those gave a form of the wanted sort, with an even number of electrons, a learned potential proposed more. The lowest form of that sort was taken, which needn't be the lowest in the cell. Where hops were searched, it then settled, step by step, into any lower minimum that it reaches with its charge kept, either over less than 0.2 eV or, if that minimum is no hop away, by a way no higher than its lowest hop. The film wasn't annealed about it. The two added O stay bonded: as a molecule at 0, a superoxide at −1 and a peroxide at −2. Unlike other even forms, the molecule was relaxed with spin, as a triplet, and has to keep at least 1.4 of its spin of 2 on its own atoms. Two separate added O may lie lower, and so may the charge −4, as two oxide ions. The first starts lay within about 3.5 Å of the chosen O, and were followed wherever they relaxed to. No dispersion correction was added, which would lower a molecule's energy in the film. Its turning and rattling are treated as harmonic vibrations, which is crude in a wide void. A formation energy has the Fermi level at the same method's conduction edge, counts O from ½O₂ at rest, and has Kumagai and Oba's correction for a charge's images. A level (q/q′) is the Fermi level at which those charges' lowest forms tie. Unless they say otherwise, levels are counted from the same method's conduction edge in the perfect cell, with its atoms at rest, so a positive one is in the band. The valence edge is that cell's highest filled level, and a level under it means that the holes would rather be in the band. Two charges' forms may lie at different places, and what is calculated from both then includes the energy of that move. The edges are from a 2×2×2 mesh through Γ. Electrons that spread over more than a quarter of the atoms are the band's, and give no value. Atoms' charges and spins, lengths and harmonic wavenumbers are r²SCAN's, the last with all but the defect's own atoms held. A free energy adds the ideal gases, those atoms' modes and an O₂'s spin states, less the chosen O's three modes for each O of the film that those atoms include or replace, and no other change in the film's vibrations or edges. To see whether the glass itself had relaxed, each of r²SCAN's forms was undone and relaxed, which can miss a gain. A form one hop away wasn't, and may include one. It's the end of a hop that was recorded, and others may end lower. In, Ga and Zn count as bonded to O, F or N within 2.65, 2.35 and 2.5 Å, and to Cl within 0.35 more. Two anions are bonded within 2.1 Å, or 2.3 with Cl. A metal's count of O leaves out an added O₂. Its bond to O is broken or made if it passes that length by 0.15 Å on both sides. Coordinates are in Å from the middle of the defect's anions, or from the O that has most of a lone hole, as are a form's distances to the chosen site and to other forms. The film's change leaves out any atom that is added or taken out, with its bonds.", "film's_making": "The film is modelled by 8 cubic, periodic and stoichiometric cells of 168 atoms, with no surface and no hydrogen of their own. A learned potential cooled each from a melt, at 270 K/ps from 1,900 to 700 K, at no pressure. r²SCAN relaxed the cells to zero pressure, though a cube keeps a shear stress of about 1 GPa, and aged them: it put a vacancy (neutral, and +2) or a proton at each O, or a hydride beside each metal atom, relaxed, undid that and relaxed again, and kept any form that was over 0.04 eV lower with no O–O or metal–metal bond. A wider search can still find lower ones. A sputtered or ALD film isn't made so, and its structure may differ.", "known_errors": "At 30 sites of ten such defects in three compositions, r²SCAN's search was repeated with up to twice the starts and other random shakes. Of their 55 forms, 51 kept their energy within 0.05 eV. The other four differed by 0.3 to 0.5 eV (20 to 35% of r²SCAN's mean gap), two each way, so a search can miss a lower form. In cells four times as large, relaxed again in r²SCAN at the lower cutoff and with no new search, 55 formation energies moved by 0.13 eV, and 39 levels by 0.12 (root mean squares; both about 9% of that gap). Those of charged added O, of two holes and of two trapped electrons moved by up to 0.5. At the same structures, 16 r²SCAN levels differed in VASP by 0.04 eV, and 47 formation energies by 0.08 (root mean squares; 3 and 6% of that gap). From each method's conduction edge, 27 two-electron levels of added O, and of N, F or Cl in an O's place, lay on average 0.60 eV higher in r²SCAN than in the RPA with G₀W₀'s edge, and 0.42 higher in HSE06 (20 and 14% of G₀W₀'s gap). DD-PBE0's and HISS's differed from the RPA's by 2 and 4% of it (root mean squares).", "lab_check": "No energy or level of this defect in an amorphous film was compared with a measurement, so those and their trends with composition are unchecked. We found no sound measured energy of a peroxide of In, Ga or Zn. In crystals, the enthalpies of making Li₂O₂, SrO₂ and BaO₂ from their metals' oxides and O₂ were compared with measured ones, at 298 K and with r²SCAN's harmonic modes. HSE06's were too high by 0.29 eV for each added O (a root mean square; 49% of their size), which misses our bar of 0.2 eV, DD-PBE0's by 49%, HISS's by 41% and r²SCAN's by 27%. HSE06's changes between metals were off by 17% of the measured changes, within our bar of 50%. HSE06's gap of amorphous InGaZnO₄ is 21% under measured ones, and DD-PBE0's and HISS's are 8 to 9% over.", "cell": {"atoms": "In24 Ga24 Zn24 O96", "side_Å": 12.91, "film's_density_g/cm³": 5.75}, "site": "cell 5, site 120, an O that was chosen beside its cell's widest void", "cell's_gap_eV": {"r²SCAN": 0.95, "HSE06": 2.08, "DD-PBE0": 3.06, "HISS": 2.93, "HSE06, relaxed": 2.19}, "calculated_static_permittivity_in_the_correction": 12.3, "charges": [{"charge": "0", "starting_structures": "28, of which 4 shared their charge with a band, or had another spin on the molecule", "it_is": "a triplet O₂ molecule", "bonds": ["O–O at 1.213 Å"], "its_anions": [{"atom": "O", "its_metals_(and_how_many_O_each_has)": "none", "Bader_charge_e": 0.0, "spin": 0.98}, {"atom": "O", "its_metals_(and_how_many_O_each_has)": "In at 2.52 Å (5 O)", "Bader_charge_e": -0.14, "spin": 0.82}], "from_the_chosen_site_Å": 2.69, "film's_change": {"furthest_move": "O by 0.35 Å"}, "atoms_within_3.5_Å_xyz": "O 0.48 -0.08 -0.36; O -0.48 0.08 0.36; O 0.92 -2.48 0.43; O 1.32 2.41 0.48; In -0.69 2.46 1.17; O -2.22 0.72 -1.59; O -0.34 -1.67 -2.44; O -0.65 -1.12 2.76; Ga -0.32 -2.60 1.68; O 2.23 0.45 -2.36; O -2.61 1.63 1.26; Ga 1.17 -0.85 -3.04; Zn 0.59 -3.04 -1.37; In 3.04 1.51 -0.54; Ga 0.81 0.07 3.35; Zn -2.15 -0.96 -2.54; O 3.44 -0.53 0.11; Zn 2.66 -2.02 1.00", "its_own_atoms'_wavenumbers_cm⁻¹": [1511, 200, 192, 168, 144, 94], "formation_energy_eV": {"r²SCAN": 0.48, "HSE06": 0.93, "DD-PBE0": 0.91, "HISS": 0.85, "HSE06, relaxed": 0.91}, "to_add_for_a_free_energy_eV": {"against": "0.2 bar of O₂", "100 °C": 0.63, "250 °C": 0.87}}, {"charge": "−1", "starting_structures": "14, of which 1 shared their charge with a band, or had another spin on the molecule", "it_is": "a superoxide ion", "bonds": ["O–O at 1.320 Å"], "its_anions": [{"atom": "O", "its_metals_(and_how_many_O_each_has)": "Ga at 2.20 Å (4 O), In at 2.46 Å (5 O)", "Bader_charge_e": -0.39, "spin": 0.49}, {"atom": "O", "its_metals_(and_how_many_O_each_has)": "In at 2.26 Å (5 O)", "Bader_charge_e": -0.4, "spin": 0.44}], "from_the_chosen_site_Å": 3.19, "film's_change": {"furthest_move": "O by 0.54 Å", "move_over_0.5_Å": "1 O"}, "its_own_atoms'_wavenumbers_cm⁻¹": [1194, 428, 308, 252, 208, 162], "highest_filled_Kohn–Sham_level,_where_it's_over_the_valence_edge_and_lies_at_the_defect,_from_the_conduction_edge_eV": {"r²SCAN": -0.7, "HSE06, relaxed": -1.82}, "formation_energy_eV": {"r²SCAN": 0.04, "HSE06": 0.25, "DD-PBE0": -0.19, "HISS": -0.33, "HSE06, relaxed": 0.2}, "of_which_the_images'_correction_in_r²SCAN_eV": 0.1, "to_add_for_a_free_energy_eV": {"against": "0.2 bar of O₂", "100 °C": 0.71}}, {"charge": "−2", "starting_structures": "40", "it_is": "a peroxide ion", "bonds": ["O–O at 1.474 Å"], "its_anions": [{"atom": "O", "its_metals_(and_how_many_O_each_has)": "Ga at 1.87 Å (3 O), In at 2.25 Å (5 O)", "Bader_charge_e": -0.76}, {"atom": "O", "its_metals_(and_how_many_O_each_has)": "In at 2.12 Å (5 O)", "Bader_charge_e": -0.67}], "from_the_chosen_site_Å": 3.17, "film's_change": {"furthest_move": "Ga by 0.81 Å", "move_over_0.5_Å": "1 Ga, 1 O and 1 Zn", "bonds_broken": "1 Ga–O", "bonds_made": "1 In–O and 1 Zn–O"}, "its_own_atoms'_wavenumbers_cm⁻¹": [902, 603, 442, 276, 267, 161], "highest_filled_Kohn–Sham_level,_where_it's_over_the_valence_edge_and_lies_at_the_defect,_from_the_conduction_edge_eV": {"r²SCAN": -0.25, "HSE06": -1.37, "DD-PBE0": -2.36, "HISS": -2.36, "HSE06, relaxed": -1.31}, "formation_energy_eV": {"r²SCAN": 0.07, "HSE06": 0.09, "DD-PBE0": -0.76, "HISS": -0.88, "HSE06, relaxed": -0.01}, "of_which_the_images'_correction_in_r²SCAN_eV": 0.39, "to_add_for_a_free_energy_eV": {"against": "0.2 bar of O₂", "100 °C": 0.76}}], "between_the_charges'_forms_in_r²SCAN_Å": {"0 and −1": 0.8, "0 and −2": 0.8, "−1 and −2": 0.4}, "levels_from_the_conduction_edge_eV": {"(0/−2)": {"r²SCAN": -0.2, "HSE06": -0.42, "DD-PBE0": -0.84, "HISS": -0.87, "HSE06, relaxed": -0.46}, "(0/−1)": {"r²SCAN": -0.44, "HSE06": -0.68, "DD-PBE0": -1.1, "HISS": -1.18, "HSE06, relaxed": -0.71}, "(−1/−2)": {"r²SCAN": 0.03, "HSE06": -0.16, "DD-PBE0": -0.57, "HISS": -0.55, "HSE06, relaxed": -0.2}}, "correlation_energy_U,_the_second_electron's_level_less_the_first's_eV": {"r²SCAN": 0.47, "HSE06": 0.52, "DD-PBE0": 0.53, "HISS": 0.63, "HSE06, relaxed": 0.51}, "stablest_of_these_charges_at_the_conduction_edge,_before_any_hop": {"r²SCAN": "−1", "HSE06": "−2", "DD-PBE0": "−2", "HISS": "−2", "HSE06, relaxed": "−2"}, "those_methods_agree_on_it": false, "notes": ["At charge −2, in r²SCAN, the highest filled level lies over the conduction edge or within 0.3 eV of it, so in a larger cell the band may take its electrons."], "note_on_the_runs": "A run of rough relaxations has up to four, with the time of all and the steps of the longest.", "run_times": ["rough r²SCAN relaxations of a search, in our DFT code, 8 runs (168 to 170 atoms): 64 to 3,117 s each on 8 vCPUs (AMD EPYC, Intel Xeon).", "rough r²SCAN relaxations of a search, in our DFT code, 27 runs (168 to 170 atoms): 94 to 1,687 s each on 4 vCPUs (AMD EPYC, Intel Xeon).", "relaxations with a learned potential, and not DFT, 2 runs (170 atoms): 7 s each on one shared H100.", "r²SCAN relaxation and single point, in our DFT code (170 atoms): 2,306 s on 16 vCPUs (Intel Xeon).", "single points in HSE06, DD-PBE0, HISS, with the search for lower states, in our DFT code, 3 runs (170 atoms): 49 to 263 s each on one H100.", "HSE06 relaxation and single point, in our DFT code, 3 runs (170 atoms): 30 to 75 s each on one H100.", "r²SCAN force constants by finite differences, in our DFT code, 4 runs (168 to 170 atoms): 227 to 2,799 s each on 8 vCPUs (AMD EPYC, Intel Xeon).", "r²SCAN relaxation and single point, in our DFT code, 3 runs (168 to 170 atoms): 245 to 449 s each on 8 vCPUs (AMD EPYC, Intel Xeon).", "the molecule O₂ in each method, in our DFT code (2 atoms): 69 s on one H200.", "single points in HSE06, DD-PBE0, HISS, with the search for lower states, in our DFT code (168 atoms): 44 s on one H200.", "HSE06 relaxation and single point, in our DFT code (168 atoms): 24 s on one H200.", "single points in r²SCAN, HSE06, DD-PBE0, HISS, with the search for lower states, in our DFT code (168 atoms): 119 s on one H200.", "single points in HSE06, with the search for lower states, in our DFT code (168 atoms): 36 s on one H200."]}